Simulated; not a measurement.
{"material": "amorphous SiO₂/largely crystalline HfO₂ with an oxide layer of 75% Sn and 25% Nd", "family": "dipole layers between amorphous silica and largely crystalline hafnia", "design": {"dopant": "Sn", "codopant": "Nd", "share": 25}, "added_cations_1e14_per_cm2": {"Nd": 1.81, "Sn": 5.44}, "method": "Learned potentials made this structure. NEP89 quenched the two films, and PET-MAD relaxed them, and then, with every mass set to 25 u, melted the middle of the stack at 5000 K, held it at 3200 K for 4.5 ps, cooled it to 1400 K in 9 ps and then to 100 K, and relaxed it. r²SCAN in our DFT code at 500 eV (PAW, Γ point, dipole correction) then relaxed it for up to 12 steps, towards 0.12 eV/Å. Atoms tagged 0 stayed where the potentials put them, and those tagged 2 moved as one body. The undoped stacks' and crystalline oxides' values were calculated beforehand in our DFT code, with the same PAW files. A threshold shift is the vacuum step of a blank, which is the same stack with a layer of HfO₂, less this stack's. The learned potential is poor for open 4f shells, so it melted La in place of Nd, and only the DFT relaxation tells the two apart. There Nd is trivalent, with its 4f electrons held in the core, so their levels are left out of the gap.", "check_against_measurements": "This method missed its check: for six elements, differences between mean shifts were 0.32 V off, where 0.25 was allowed and predicting no change gives 0.44. That supports a large change's direction, and not its size. The other quantities are unchecked. No measured shift was compared for Nd. No measured shift was compared for Sn.", "limits": "There is no silicon channel, gate metal or fixed charge, and the layer was put at the interface by hand. The potentials have no explicit long-range electrostatics. PET-MAD's energies favour large dipoles more than r²SCAN's do, so it probably exaggerates differences between layers. The slab's free faces can set its gap. The melt's height is fixed by an assumed volume for each oxide, which the added thickness mostly repeats.", "note": "This is one small glass. Its step scatters from glass to glass by 0.6 to 1.2 V, depending on the layer, so only the mean of many is a prediction. A state's shares are as our DFT code divides it among the atoms, and another division would give other shares.", "caution": "Some of these results are doubtful; see the notes after them.", "zero_of_the_shifts": "The blank only adds HfO₂ to HfO₂, which should shift nothing, yet its vacuum step lies 0.26 ± 0.05 V from that of the stack with no layer, for an unknown cause. So the zero of these shifts is unsure by about that much, and those from the blank were mostly more negative than the measured ones. This layer's mean shift is negative from the blank and positive from the stack with no layer, so the calculation doesn't show which way it moves a threshold.", "threshold_shift_of_all_cells_V": {"mean": -0.174, "standard_error": 0.07, "cells": 122, "mean_from_the_stack_with_no_layer": 0.072}, "r2SCAN": {"vacuum_step_hafnia_less_silica_eV": -1.959, "slab_gap_eV": 3.436, "highest_filled_state_shares": {"O": 0.93, "Si": 0.0, "Hf": 0.01, "Sn": 0.02, "Nd": 0.04}, "lowest_empty_state_shares": {"O": 0.59, "Si": 0.05, "Hf": 0.05, "Sn": 0.31, "Nd": 0.01}, "threshold_shift_V": 0.341, "largest_force_left_eV_per_angstrom": 0.102, "dopants": {"Nd": {"effective_coordination_number": 6.31, "oxygen_bond_angstrom": 2.429, "share_of_its_oxygens_on_Si": 0.42, "share_of_its_oxygens_on_Hf": 0.58}, "Sn": {"effective_coordination_number": 4.95, "oxygen_bond_angstrom": 2.013, "share_of_its_oxygens_on_Si": 0.61, "share_of_its_oxygens_on_Hf": 0.26}}, "Si_O_Si_bridges": 38, "oxygens_on_one_Si": 21, "O_O_bonds": 0}, "structure_from_the_learned_potentials": {"cell_angstrom": [10.5, 10.5, 30.0], "elements": "O O O O O O Si Si O Si Si O Si Si O O O Si O O O O O Si O Si O O O O O O Si O O Si Si Si O Si O O O O Si O O O Si O O Si Si Si O Si O O O Si O Si O O O Si O O O Si O O O Hf O Hf O O Hf O O O O O Hf Hf O O O O O O Hf O Hf O O O O Hf O O O O O O Hf Hf Hf Hf O O Hf O O O Hf Hf O O O Hf O O O Hf Hf Hf O Hf O O O Hf Hf O O Hf O O O O O Hf Sn O O Sn O Sn O O O Sn O Sn O Sn O O O O O O Nd Nd O", "tags": "01001011010111000000111110000110010111011001010100001110001000111111111121122112221212221211211211112221111212112222212221212222212112111211211111111111111111111111111", "positions_angstrom": [[6.141, 8.973, 7.7], [8.133, 1.449, 16.366], [9.391, 1.949, 9.459], [10.166, 5.298, 6.653], [0.732, 7.745, 10.327], [6.963, 2.756, 8.812], [8.336, 3.199, 9.57], [8.907, 2.209, 12.105], [1.742, 6.793, 5.881], [4.418, 10.197, 10.856], [8.683, 5.002, 7.26], [8.858, 0.667, 11.515], [8.51, 5.862, 17.172], [1.928, 10.173, 12.881], [5.403, 3.307, 6.854], [3.148, 7.397, 8.058], [1.824, 9.548, 8.382], [3.17, 6.574, 6.654], [3.683, 3.306, 8.832], [4.172, 9.455, 9.449], [4.568, 1.313, 10.584], [7.268, 9.719, 17.283], [4.369, 7.681, 13.067], [3.986, 2.843, 10.402], [5.648, 9.351, 11.538], [0.199, 6.823, 6.404], [8.494, 9.266, 6.976], [4.538, 7.1, 5.925], [6.724, 8.22, 5.404], [2.593, 2.945, 11.298], [5.301, 9.896, 14.806], [7.877, 6.436, 7.038], [0.592, 8.653, 8.97], [4.214, 4.671, 13.549], [10.077, 9.801, 9.453], [9.036, 0.425, 9.92], [0.382, 7.736, 11.932], [1.473, 2.72, 12.449], [7.638, 0.006, 9.214], [5.821, 7.864, 12.228], [0.85, 5.079, 16.047], [3.407, 5.007, 6.905], [8.854, 4.558, 8.833], [1.328, 6.678, 12.7], [5.357, 8.448, 6.342], [7.122, 4.92, 14.271], [4.016, 9.436, 6.684], [9.411, 7.264, 12.404], [8.147, 7.855, 6.194], [7.968, 3.675, 6.574], [6.979, 1.038, 6.866], [7.304, 10.127, 7.687], [0.451, 4.105, 14.81], [4.995, 5.51, 10.375], [1.608, 3.869, 13.639], [4.506, 4.257, 7.821], [0.11, 7.644, 7.806], [5.345, 5.358, 8.734], [0.666, 9.284, 12.425], [3.329, 9.028, 8.133], [9.567, 7.525, 5.426], [6.842, 2.643, 7.202], [5.943, 6.637, 11.108], [8.083, 3.287, 11.165], [1.64, 1.257, 13.141], [8.55, 0.225, 17.3], [5.09, 3.939, 10.9], [3.112, 10.023, 11.805], [3.493, 5.946, 10.834], [5.401, 6.597, 17.716], [0.008, 2.671, 15.431], [10.443, 2.769, 11.979], [10.436, 3.607, 24.594], [3.419, 9.066, 18.706], [0.05, 7.776, 20.738], [10.434, 10.298, 23.069], [5.185, 9.179, 22.781], [6.969, 5.283, 20.801], [5.127, 6.656, 20.562], [5.184, 6.457, 22.582], [5.185, 3.928, 22.772], [6.933, 3.608, 24.591], [1.378, 2.615, 18.552], [8.684, 9.183, 22.776], [5.067, 1.376, 20.442], [6.934, 5.046, 23.062], [10.437, 6.414, 24.534], [10.432, 1.164, 24.546], [6.782, 2.618, 20.703], [1.684, 9.178, 22.777], [0.019, 5.264, 20.844], [3.453, 5.413, 21.005], [1.684, 7.705, 24.166], [3.41, 0.14, 20.98], [3.361, 3.351, 18.257], [8.685, 3.933, 22.78], [8.661, 3.311, 19.195], [6.099, 3.007, 15.636], [5.033, 5.362, 18.856], [6.958, 9.339, 19.346], [5.192, 1.207, 22.585], [8.684, 6.46, 22.579], [3.432, 8.854, 24.596], [6.92, 0.101, 20.945], [3.49, 7.87, 20.446], [9.506, 5.851, 18.524], [6.77, 4.03, 19.201], [1.684, 2.459, 24.17], [8.768, 6.805, 20.431], [5.184, 7.707, 24.168], [7.104, 6.095, 18.038], [5.35, 2.702, 18.622], [10.437, 5.044, 23.062], [3.435, 6.411, 24.538], [1.689, 6.455, 22.58], [10.433, 8.855, 24.593], [3.434, 10.292, 23.068], [0.082, 9.238, 19.239], [6.934, 6.414, 24.537], [6.935, 8.856, 24.594], [8.686, 1.212, 22.585], [1.714, 1.355, 20.415], [1.686, 3.926, 22.776], [8.747, 8.374, 19.1], [3.436, 3.605, 24.593], [3.436, 5.044, 23.063], [8.684, 7.71, 24.164], [5.186, 2.46, 24.167], [3.437, 1.163, 24.537], [8.64, 1.705, 20.571], [1.681, 1.205, 22.588], [0.021, 2.592, 20.706], [5.535, 7.943, 18.714], [6.935, 10.298, 23.07], [0.058, 4.044, 19.215], [10.068, 10.123, 17.249], [3.718, 7.148, 17.69], [8.685, 2.46, 24.171], [6.941, 7.805, 20.768], [10.437, 0.044, 20.825], [6.939, 1.165, 24.545], [8.462, 0.56, 18.942], [1.813, 10.464, 18.888], [1.817, 6.592, 20.397], [3.893, 8.618, 14.983], [9.587, 4.699, 14.148], [2.306, 9.75, 14.398], [8.4, 6.444, 13.923], [3.715, 4.542, 16.592], [8.161, 3.192, 15.162], [2.837, 6.925, 15.032], [5.105, 10.448, 18.967], [3.382, 9.561, 16.776], [5.288, 4.744, 15.148], [8.256, 2.103, 13.553], [2.363, 6.046, 16.788], [8.756, 6.834, 15.917], [3.131, 6.08, 12.802], [1.541, 7.923, 18.699], [8.368, 4.286, 16.818], [6.959, 7.701, 13.333], [3.379, 2.571, 20.224], [3.35, 1.89, 16.944], [5.556, 6.523, 16.091], [1.483, 0.834, 16.28], [5.518, 0.835, 16.464], [1.884, 5.187, 18.71]]}, "structure_after_r2SCAN": {"cell_angstrom": [10.5, 10.5, 30.0], "elements": "O O O O O O Si Si O Si Si O Si Si O O O Si O O O O O Si O Si O O O O O O Si O O Si Si Si O Si O O O O Si O O O Si O O Si Si Si O Si O O O Si O Si O O O Si O O O Si O O O Hf O Hf O O Hf O O O O O Hf Hf O O O O O O Hf O Hf O O O O Hf O O O O O O Hf Hf Hf Hf O O Hf O O O Hf Hf O O O Hf O O O Hf Hf Hf O Hf O O O Hf Hf O O Hf O O O O O Hf Sn O O Sn O Sn O O O Sn O Sn O Sn O O O O O O Nd Nd O", "tags": "01001011010111000000111110000110010111011001010100001110001000111111111121122112221212221211211211112221111212112222212221212222212112111211211111111111111111111111111", "positions_angstrom": [[6.141, 8.973, 7.7], [8.602, 1.701, 16.224], [9.391, 1.949, 9.459], [10.166, 5.298, 6.653], [0.891, 7.787, 10.31], [6.963, 2.756, 8.812], [8.343, 3.201, 9.571], [9.103, 2.206, 12.045], [1.742, 6.793, 5.881], [4.597, 10.248, 10.777], [8.683, 5.002, 7.26], [8.942, 0.66, 11.503], [8.961, 6.076, 16.933], [2.148, 10.288, 12.868], [5.403, 3.307, 6.854], [3.148, 7.397, 8.058], [1.824, 9.548, 8.382], [3.17, 6.574, 6.654], [3.683, 3.306, 8.832], [4.172, 9.455, 9.449], [4.78, 1.337, 10.454], [7.898, 9.842, 16.907], [4.593, 7.803, 12.85], [4.132, 2.838, 10.354], [5.883, 9.406, 11.338], [0.199, 6.823, 6.404], [8.494, 9.266, 6.976], [4.538, 7.1, 5.925], [6.724, 8.22, 5.404], [2.772, 2.875, 11.265], [5.676, 10.139, 14.382], [7.877, 6.436, 7.038], [0.592, 8.653, 8.97], [4.486, 4.777, 13.396], [10.077, 9.801, 9.453], [9.041, 0.422, 9.907], [0.604, 7.871, 11.908], [1.65, 2.775, 12.407], [7.638, 0.006, 9.214], [6.039, 7.924, 12.025], [1.299, 5.392, 15.864], [3.407, 5.007, 6.905], [8.854, 4.558, 8.833], [1.549, 6.894, 12.759], [5.357, 8.448, 6.342], [7.423, 4.982, 13.95], [4.016, 9.436, 6.684], [9.632, 7.35, 12.301], [8.147, 7.855, 6.194], [7.968, 3.675, 6.574], [6.979, 1.038, 6.866], [7.304, 10.127, 7.687], [0.887, 4.215, 14.836], [5.078, 5.517, 10.361], [1.834, 4.028, 13.471], [4.506, 4.257, 7.821], [0.11, 7.644, 7.806], [5.345, 5.358, 8.734], [0.879, 9.436, 12.357], [3.329, 9.028, 8.133], [9.567, 7.525, 5.426], [6.842, 2.643, 7.202], [6.102, 6.648, 10.978], [8.201, 3.292, 11.183], [1.843, 1.36, 13.217], [9.149, 0.385, 16.957], [5.22, 3.943, 10.852], [3.363, 10.168, 11.834], [3.599, 5.968, 10.848], [6.029, 6.815, 17.416], [0.809, 2.816, 15.603], [10.642, 2.745, 11.869], [11.143, 3.704, 24.223], [4.128, 9.247, 18.456], [0.758, 7.891, 20.333], [11.142, 10.395, 22.698], [5.892, 9.276, 22.411], [7.708, 5.394, 20.407], [5.786, 6.766, 20.206], [5.891, 6.554, 22.211], [5.892, 4.025, 22.401], [7.64, 3.705, 24.221], [2.093, 2.706, 18.299], [9.392, 9.28, 22.405], [5.788, 1.526, 20.077], [7.642, 5.143, 22.692], [11.144, 6.511, 24.163], [11.14, 1.261, 24.175], [7.519, 2.725, 20.332], [2.391, 9.275, 22.406], [0.657, 5.372, 20.508], [4.168, 5.504, 20.636], [2.391, 7.802, 23.795], [4.116, 0.186, 20.56], [4.044, 3.494, 17.966], [9.393, 4.03, 22.409], [9.389, 3.305, 18.776], [6.406, 3.098, 15.375], [5.781, 5.491, 18.478], [7.635, 9.433, 18.995], [5.899, 1.304, 22.214], [9.392, 6.557, 22.209], [4.139, 8.951, 24.225], [7.614, 0.199, 20.588], [4.076, 7.957, 20.115], [10.038, 5.878, 18.193], [7.508, 4.115, 18.8], [2.392, 2.556, 23.8], [9.399, 6.906, 20.068], [5.891, 7.804, 23.798], [7.74, 6.685, 17.815], [6.028, 2.85, 18.328], [11.144, 5.141, 22.692], [4.142, 6.508, 24.167], [2.396, 6.552, 22.209], [11.14, 8.952, 24.222], [4.142, 10.389, 22.697], [0.731, 9.342, 18.847], [7.641, 6.511, 24.166], [7.642, 8.953, 24.224], [9.393, 1.309, 22.214], [2.406, 1.459, 20.067], [2.394, 4.023, 22.405], [9.428, 8.49, 18.758], [4.143, 3.702, 24.222], [4.143, 5.141, 22.692], [9.391, 7.807, 23.794], [5.893, 2.557, 23.796], [4.144, 1.26, 24.166], [9.349, 1.778, 20.209], [2.388, 1.302, 22.217], [0.713, 2.698, 20.408], [6.075, 8.164, 18.494], [7.642, 10.395, 22.699], [0.724, 4.106, 18.909], [10.673, 10.31, 16.849], [4.375, 7.296, 17.422], [9.392, 2.557, 23.8], [7.617, 7.926, 20.445], [11.122, 0.139, 20.463], [7.646, 1.262, 24.174], [9.143, 0.597, 18.613], [2.444, 10.559, 18.531], [2.466, 6.687, 20.073], [4.333, 8.817, 14.702], [9.896, 4.628, 14.29], [2.593, 9.808, 14.35], [8.614, 6.559, 13.762], [4.11, 4.762, 16.364], [8.397, 3.376, 14.996], [3.318, 7.096, 14.888], [5.818, 10.636, 18.584], [4.102, 9.742, 16.534], [5.61, 4.865, 14.942], [8.623, 2.11, 13.552], [2.798, 6.355, 16.683], [9.254, 6.94, 15.619], [3.319, 6.191, 12.812], [2.136, 7.951, 18.169], [8.36, 4.545, 16.722], [7.162, 7.774, 13.15], [4.075, 2.666, 19.952], [4.062, 2.034, 16.695], [6.187, 6.597, 15.813], [2.124, 0.998, 16.102], [6.087, 0.901, 16.161], [2.496, 5.29, 18.482]]}, "notes_on_the_results": {"known_limit": "Where our DFT code holds a lanthanide's 4f shell in the core, it uses pslibrary's PAW files with an added f projector. That projector was set by agreement with VASP, so a repeat in VASP isn't wholly independent. "}, "run_times": ["melt and quench of 2 cells with the learned potential PET-MAD, 64 runs (167 atoms): 2,183 to 5,127 s each on 4 vCPUs (AMD EPYC, Intel Xeon).", "r²SCAN relaxation in our DFT code, 128 runs (167 atoms): 126 to 1,354 s each on 16 vCPUs (AMD EPYC, Intel Xeon).", "HSE06 single point in our DFT code, 3 runs (167 atoms): 932 to 1,155 s each on 16 vCPUs (Intel Xeon)."]}